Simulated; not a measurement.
{"formula": "MnBPO4(OH)2", "space_group": "P3_121", "property": "band gap and magnetic moments under pressure", "method": {"name": "r²SCAN+U (U = 1.7 eV on Mn), from cells of slightly less and more volume with the shape and atoms relaxed, at 0 K", "program": "dft", "known_error": "In our tests of r²SCAN on nine mostly stiff crystals without moments, the gap's dE/d ln V was on average 1.0 eV from the measured one and its dE/dP 7 meV per GPa, though a soft crystal's error per GPa can be many times that, and those tests say nothing of a magnet's slopes."}, "notes": ["The remaining notes are on the crystal's structure and ground state.", "In our tests on oxides of divalent Mn or Ni, the gap in r²SCAN with a U was mostly too narrow, by up to 1.8 eV.", "r²SCAN+U can choose the wrong magnetic order, or give one to a crystal that really has none."], "caution": "Some of these results are doubtful; see the notes after them.", "structure": {"cell": {"a": 7.559, "c": 12.937}, "sites": [["Mn", "3a", 0.1229, 0, "1/3"], ["Mn", "3b", 0.2558, 0, "5/6"], ["H", "6c", 0.0241, 0.6262, 0.267], ["H", "6c", 0.2851, 0.5995, 0.0709], ["B", "6c", 0.2404, 0.5483, 0.5379], ["P", "6c", 0.0881, 0.3334, 0.9014], ["O", "6c", 0.0137, 0.2248, 0.3343], ["O", "6c", 0.0453, 0.4571, 0.4827], ["O", "6c", 0.0773, 0.8658, 0.4899], ["O", "6c", 0.1544, 0.7508, 0.275], ["O", "6c", 0.2087, 0.5852, 0.1341], ["O", "6c", 0.2453, 0.7145, 0.6025]], "relaxed_in": "r²SCAN+U (U = 1.7 eV on Mn)", "starting_structure": "a calculated one from the Materials Cloud three-dimensional crystals database, as copied in the data set Massive Atomic Diversity"}, "values": {"gap_slope_with_pressure_meV_per_GPa": 5.3, "gap_slope_with_log_volume_eV": -0.47, "least_direct_gap_slope_with_log_volume_eV": null, "log_moment_slope_with_log_volume": 0.04, "hydrostatic_bulk_modulus_GPa": 88.8}, "ground_state": {"method": "r²SCAN+U", "program": "dft", "energy_above_hull_meV_per_atom": 0, "band_gap_eV": 4.75, "magnetic_order": "ferrimagnetic", "kind_of_order_is_decided_in_this_method": false}, "notes_on_the_results": {"notes": ["With 2% less and more volume (steps of 0.02 in ln V), and the shape and atoms relaxed, in the same magnetic order, the pressure changes by +1.86 and −1.69 GPa, which is a bulk modulus of 88.8 GPa. Each 1% of volume changes a by 0.35% and c by 0.30%.", "The r²SCAN+U gap changes by +7 meV when squeezed and by −12 meV when stretched, so dE/d ln V is −0.47 eV and dE/dP is 5.3 meV per GPa. The two sides differ, so that slope is rough.", "The least direct gap changes by −42 meV when squeezed and by +19 meV when stretched. Those make no single slope. The squeezed side alone gives a dE/d ln V of 2.10 eV and the stretched side 0.97, and neither counts as a result.", "The integral of the spin density's size, which is 0.45 μB per atom, changes by −0.07% when squeezed and by +0.07% when stretched, so d ln m/d ln V is 0.04.", "A slope of under 1 eV in the volume is within the method's error, so even its sign is unsure.", "The remaining notes are on the crystal's structure and ground state.", "The magnetic order is undecided, since the lowest states are too close to rank with confidence. Its opposed Mn moments are equal, as in an antiferromagnet, and it counts as ferrimagnetic only because no symmetry relates their sites."]}, "run_times": {"this_property": ["r²SCAN+U relaxation in a fixed cell, 5 runs (66 atoms, 75 k-points, spin-polarised): from 41 s (2 steps) to 7.6 min (5 steps) on 16 vCPUs, summing to 14 min.", "r²SCAN+U single point with band energies, 3 runs (66 atoms, 75 k-points, bands at 16 k-points, spin-polarised): 45 s to 1.9 min each on 16 vCPUs, summing to 3.5 min.", "Together these used 4.6 vCPU-hours."]}}